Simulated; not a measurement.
{"formula": "K2Al2Si3O10", "space_group": "Fdd2", "property": "elastic stiffness", "method": {"name": "r²SCAN, from the stresses under small strains with the atoms relaxed, at 0 K", "program": "dft", "known_error": "In our tests of r²SCAN on semiconductors and insulators without moments, the bulk modulus was typically 6% from the measured one (167 crystals), and the shear modulus 4%, mostly too high (57)."}, "notes": ["The remaining notes are on the crystal's structure and ground state.", "The gap in r²SCAN is typically 20 to 30% too narrow, by our tests."], "caution": "Some of these results are doubtful; see the notes after them.", "structure": {"cell": {"a": 16.891, "b": 18.171, "c": 6.496}, "sites": [["K", "16b", 0.0504, 0.1836, 0], ["Al", "16b", 0.035, 0.0977, 0.4847], ["Si", "8a", 0, 0, 0.8671], ["Si", "16b", 0.1063, 0.4716, 0.7427], ["O", "16b", 0.0422, 0.0637, 0.7353], ["O", "16b", 0.0524, 0.1936, 0.476], ["O", "16b", 0.0613, 0.4193, 0.9046], ["O", "16b", 0.0671, 0.4613, 0.5121], ["O", "16b", 0.1015, 0.057, 0.3095]], "relaxed_in": "r²SCAN", "starting_structure": "a calculated one from the Materials Project"}, "values": {"bulk_modulus_GPa": null, "shear_modulus_GPa": null, "young_modulus_GPa": null, "poisson_ratio": null, "elastically_stable": null, "elastic_constants_GPa": null, "density_g_per_cm3": 2.51}, "ground_state": {"method": "r²SCAN", "program": "dft", "energy_above_hull_meV_per_atom": 23, "magnetic_order": "none"}, "notes_on_the_results": {"notes": ["A strain of about 1% moves atoms by up to 0.81 Å, and that cell ends about 5 meV per atom below the relaxed crystal. So the crystal is unstable, or only a small barrier keeps it from a lower structure, and there are no reliable elastic constants. Atoms of the site O4, counting that element's sites in the structure's order, move furthest, one of them roughly along b, under the strain ε₃ = +1%, ε₆ = −1.5% (x along a and y in the plane of a and b).", "A linear fit to the stresses all the same gives, in GPa, C₁₁ = 45.3, C₁₂ = 30.9, C₁₃ = 25.6, C₂₂ = 54.5, C₂₃ = 17.5, C₃₃ = 124, C₄₄ = 18.1, C₅₅ = 15.5, C₆₆ = 37.0 (atoms relaxed under strains of about 1%, x along a and y in the plane of a and b). Hill's mean of those gives a bulk modulus of 39.3 GPa and a shear modulus of 20.8 GPa. These numbers may be far off, and don't count as results.", "That fit includes the lower structure's stress, so its numbers aren't this crystal's."]}, "run_times": {"this_property": ["r²SCAN relaxation in a fixed cell for the elastic constants, 6 runs (34 atoms, 45 k-points): from 41 s (6 steps) to 78 s (12 steps) on 16 vCPUs (AMD EPYC), summing to 5.2 min."]}}